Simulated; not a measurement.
{"material": "amorphous SiO₂/largely crystalline HfO₂ with an oxide layer of 50% Be and 50% Cs", "family": "dipole layers between amorphous silica and largely crystalline hafnia", "design": {"dopant": "Cs", "codopant": "Be", "share": 50}, "added_cations_1e14_per_cm2": {"Be": 3.63, "Cs": 3.63}, "method": "Learned potentials made this structure. NEP89 quenched the two films, and PET-MAD relaxed them, and then, with every mass set to 25 u, melted the middle of the stack at 5000 K, held it at 3200 K for 4.5 ps, cooled it to 1400 K in 9 ps and then to 100 K, and relaxed it. r²SCAN at 500 eV (PAW, Γ point, dipole correction) then relaxed it for up to 12 steps, towards 0.12 eV/Å. Atoms tagged 0 stayed where the potentials put them, and those tagged 2 moved as one body. The undoped stacks' and crystalline oxides' values were calculated beforehand in the DFT code, with the same PAW files. A threshold shift is the vacuum step of a blank, which is the same stack with a layer of HfO₂, less this stack's.", "check_against_measurements": "This method missed its check: for six elements, differences between mean shifts were 0.32 V off, where 0.25 was allowed and predicting no change gives 0.44. That supports a large change's direction, and not its size. The other quantities are unchecked. No measured shift was compared for Be. No measured shift was compared for Cs.", "limits": "There is no silicon channel, gate metal or fixed charge, and the layer was put at the interface by hand. The potentials have no explicit long-range electrostatics. PET-MAD's energies favour large dipoles more than r²SCAN's do, so it probably exaggerates differences between layers. The slab's free faces can set its gap. The melt's height is fixed by an assumed volume for each oxide, which the added thickness mostly repeats.", "note": "This is one small glass. Its step scatters from glass to glass by 0.6 to 1.2 V, depending on the layer, so only the mean of many is a prediction. A state's shares are as the DFT code divides it among the atoms, and another division would give other shares.", "zero_of_the_shifts": "The blank only adds HfO₂ to HfO₂, which should shift nothing, yet its vacuum step lies 0.26 ± 0.05 V from that of the stack with no layer, for an unknown cause. So the zero of these shifts is unsure by about that much, and those from the blank were mostly more negative than the measured ones.", "threshold_shift_of_all_cells_V": {"mean": -1.373, "standard_error": 0.101, "cells": 124, "mean_from_the_stack_with_no_layer": -1.105}, "r2SCAN": {"vacuum_step_hafnia_less_silica_eV": -0.451, "slab_gap_eV": 4.162, "highest_filled_state_shares": {"O": 0.93, "Si": 0.05, "Hf": 0.0, "Be": 0.0, "Cs": 0.02}, "lowest_empty_state_shares": {"O": 0.4, "Si": 0.0, "Hf": 0.58, "Be": 0.02, "Cs": 0.0}, "threshold_shift_V": -1.493, "largest_force_left_eV_per_angstrom": 0.102, "dopants": {"Be": {"effective_coordination_number": 2.93, "oxygen_bond_angstrom": 1.561, "share_of_its_oxygens_on_Si": 0.18, "share_of_its_oxygens_on_Hf": 0.82}, "Cs": {"effective_coordination_number": 7.71, "oxygen_bond_angstrom": 3.114, "share_of_its_oxygens_on_Si": 0.75, "share_of_its_oxygens_on_Hf": 0.28}}, "Si_O_Si_bridges": 46, "oxygens_on_one_Si": 5, "O_O_bonds": 0}, "structure_from_the_learned_potentials": {"cell_angstrom": [10.5, 10.5, 29.0], "elements": "O O O O O Si Si O Si Si Si Si O O O O O O Si O O O Si O Si Si O Si Si O O O O O O Si O O O O Si O O O O Si Si Si O O O Si Si Si O O O O O O O Si O O O Si O O Si Si O O Hf Hf O Hf Hf O Hf O O O O O Hf O O O O Hf O O Hf Hf Hf Hf Hf O Hf O O Hf Hf O O O O O O O O Hf O O Hf O Hf O O O O O Hf O O Hf O O O O O Hf O O O O Hf O Hf O O O Hf O O Be Be O Cs O Be O O Cs Be Cs O Cs", "tags": "11100010101011010011110001001100010111001110101101010011110111000111000021212112221112111112212111112221211122222222222121111112212221112112122211111111111111", "positions_angstrom": [[7.613, 0.737, 9.878], [1.352, 7.773, 9.781], [10.04, 8.274, 12.813], [3.056, 2.138, 5.251], [9.836, 2.84, 7.544], [6.588, 8.017, 8.501], [9.309, 7.949, 11.437], [6.633, 6.939, 7.297], [2.804, 8.214, 9.277], [5.746, 5.693, 6.809], [5.701, 3.801, 11.283], [9.728, 3.36, 5.99], [9.282, 9.227, 10.417], [3.034, 2.883, 15.065], [7.892, 8.933, 8.346], [0.98, 10.409, 11.858], [4.562, 0.267, 6.419], [6.863, 2.815, 7.484], [6.467, 6.886, 11.44], [1.084, 2.456, 12.206], [9.189, 1.483, 11.754], [6.335, 7.336, 9.909], [1.737, 2.535, 6.085], [1.404, 1.349, 7.161], [3.181, 6.99, 6.664], [0.807, 6.233, 9.962], [0.522, 5.616, 8.493], [4.098, 9.515, 7.285], [10.364, 8.278, 14.417], [3.138, 9.097, 12.917], [2.936, 9.624, 8.437], [5.341, 8.984, 8.174], [10.031, 4.957, 6.115], [1.087, 9.38, 14.446], [1.696, 6.51, 6.263], [0.286, 1.353, 11.384], [3.746, 8.281, 10.568], [4.152, 4.066, 11.792], [3.284, 7.019, 8.299], [5.412, 4.876, 8.17], [1.856, 10.13, 13.235], [0.488, 1.542, 9.728], [6.404, 5.258, 11.428], [1.871, 3.975, 6.854], [2.497, 1.021, 13.674], [6.883, 3.196, 5.889], [2.743, 4.916, 12.12], [1.798, 2.598, 13.932], [3.531, 8.483, 6.162], [2.025, 4.25, 13.364], [0.426, 2.668, 5.129], [3.784, 7.851, 12.124], [5.512, 3.273, 8.284], [0.095, 1.511, 8.117], [9.932, 6.573, 10.757], [7.877, 7.395, 11.968], [1.787, 5.213, 10.784], [3.086, 6.468, 12.539], [6.562, 4.777, 5.76], [6.803, 2.725, 11.83], [6.793, 0.14, 12.323], [8.584, 10.116, 9.199], [9.449, 0.382, 8.019], [4.343, 6.039, 6.084], [8.344, 2.953, 5.282], [7.57, 1.204, 11.503], [5.44, 3.051, 9.848], [5.361, 7.576, 12.413], [0.892, 5.282, 6.955], [4.426, 1.811, 6.042], [4.299, 2.592, 7.465], [5.72, 2.302, 5.194], [7.424, 1.81, 23.441], [0.414, 3.021, 19.703], [2.172, 0.666, 23.86], [0.297, 8.301, 19.596], [3.924, 1.816, 23.44], [5.721, 9.045, 20.085], [9.383, 0.555, 18.105], [2.169, 5.92, 23.868], [0.421, 3.07, 21.862], [9.172, 8.36, 23.81], [2.073, 5.476, 16.79], [3.465, 9.383, 18.01], [4.007, 2.62, 19.774], [5.676, 0.666, 23.863], [5.777, 4.304, 20.189], [8.738, 1.767, 16.602], [2.182, 4.176, 20.229], [7.298, 2.841, 19.833], [2.187, 1.699, 20.045], [0.419, 5.595, 22.053], [3.919, 7.07, 23.438], [2.188, 0.404, 18.482], [9.172, 9.727, 22.331], [5.839, 5.274, 18.218], [7.581, 8.295, 19.615], [4.267, 6.595, 18.744], [0.142, 5.729, 16.533], [9.283, 6.963, 19.985], [9.169, 5.918, 23.871], [0.421, 1.813, 23.441], [5.673, 9.731, 22.335], [7.025, 6.812, 18.462], [5.671, 5.922, 23.867], [2.124, 9.583, 20.195], [8.201, 9.337, 17.833], [0.6, 1.832, 18.052], [7.424, 0.345, 22.043], [5.671, 3.108, 23.815], [9.172, 3.104, 23.823], [2.171, 9.734, 22.332], [2.168, 8.361, 23.804], [0.421, 8.321, 21.851], [7.422, 7.067, 23.44], [0.421, 0.348, 22.045], [9.171, 4.477, 22.348], [7.431, 3.068, 21.862], [5.668, 8.362, 23.81], [5.746, 1.647, 19.832], [3.922, 8.322, 21.852], [0.427, 2.429, 14.786], [2.502, 5.467, 18.697], [1.953, 7.135, 19.632], [4.0, 4.045, 18.343], [4.363, 3.084, 16.417], [5.24, 4.962, 16.379], [7.426, 8.317, 21.854], [3.92, 5.594, 22.055], [9.057, 1.772, 19.634], [3.925, 0.348, 22.047], [5.672, 4.482, 22.345], [2.173, 3.107, 23.815], [10.07, 7.37, 17.571], [9.115, 4.242, 20.25], [9.521, 4.236, 16.047], [0.42, 7.069, 23.437], [0.315, 4.915, 18.651], [3.822, 8.366, 19.625], [9.17, 0.661, 23.861], [9.21, 9.577, 20.178], [7.423, 5.594, 22.054], [2.169, 4.48, 22.344], [3.923, 3.07, 21.858], [0.468, 9.778, 18.105], [7.366, 2.634, 16.728], [9.883, 2.748, 15.852], [3.653, 1.665, 17.858], [3.729, 7.462, 15.602], [6.081, 2.255, 16.017], [9.623, 5.53, 19.55], [0.338, 6.792, 14.827], [9.186, 8.746, 15.407], [9.284, 4.435, 13.03], [9.127, 8.418, 16.903], [6.54, 10.117, 15.014], [7.173, 3.621, 17.985], [4.012, 0.805, 10.91]]}, "structure_after_r2SCAN": {"cell_angstrom": [10.5, 10.5, 29.0], "elements": "O O O O O Si Si O Si Si Si Si O O O O O O Si O O O Si O Si Si O Si Si O O O O O O Si O O O O Si O O O O Si Si Si O O O Si Si Si O O O O O O O Si O O O Si O O Si Si O O Hf Hf O Hf Hf O Hf O O O O O Hf O O O O Hf O O Hf Hf Hf Hf Hf O Hf O O Hf Hf O O O O O O O O Hf O O Hf O Hf O O O O O Hf O O Hf O O O O O Hf O O O O Hf O Hf O O O Hf O O Be Be O Cs O Be O O Cs Be Cs O Cs", "tags": "11100010101011010011110001001100010111001110101101010011110111000111000021212112221112111112212111112221211122222222222121111112212221112112122211111111111111", "positions_angstrom": [[7.69, 0.727, 9.93], [1.388, 7.759, 9.811], [10.209, 8.264, 12.717], [3.056, 2.138, 5.251], [9.836, 2.84, 7.544], [6.588, 8.017, 8.501], [9.394, 7.93, 11.4], [6.633, 6.939, 7.297], [2.822, 8.219, 9.281], [5.746, 5.693, 6.809], [5.791, 3.804, 11.281], [9.728, 3.36, 5.99], [9.36, 9.197, 10.372], [3.448, 2.957, 14.862], [7.892, 8.933, 8.346], [1.126, 10.46, 11.789], [4.562, 0.267, 6.419], [6.863, 2.815, 7.484], [6.556, 6.882, 11.435], [1.28, 2.494, 12.147], [9.338, 1.55, 11.752], [6.374, 7.316, 9.903], [1.737, 2.535, 6.085], [1.404, 1.349, 7.161], [3.181, 6.99, 6.664], [0.852, 6.212, 9.96], [0.522, 5.616, 8.493], [4.098, 9.515, 7.285], [10.568, 8.292, 14.306], [3.24, 9.114, 12.869], [2.936, 9.624, 8.437], [5.341, 8.984, 8.174], [10.031, 4.957, 6.115], [1.181, 9.5, 14.364], [1.696, 6.51, 6.263], [0.431, 1.411, 11.354], [3.816, 8.282, 10.527], [4.24, 4.094, 11.766], [3.284, 7.019, 8.299], [5.412, 4.876, 8.17], [1.998, 10.196, 13.164], [0.531, 1.579, 9.696], [6.509, 5.255, 11.428], [1.871, 3.975, 6.854], [2.73, 1.051, 13.58], [6.883, 3.196, 5.889], [2.828, 4.936, 12.083], [2.085, 2.637, 13.882], [3.531, 8.483, 6.162], [2.132, 4.302, 13.354], [0.426, 2.668, 5.129], [3.864, 7.858, 12.083], [5.512, 3.273, 8.284], [0.095, 1.511, 8.117], [9.963, 6.527, 10.733], [7.957, 7.423, 11.956], [1.857, 5.198, 10.748], [3.15, 6.491, 12.474], [6.562, 4.777, 5.76], [6.895, 2.721, 11.811], [7.021, 0.157, 12.421], [8.616, 10.096, 9.205], [9.449, 0.382, 8.019], [4.343, 6.039, 6.084], [8.344, 2.953, 5.282], [7.726, 1.226, 11.548], [5.504, 3.054, 9.846], [5.438, 7.588, 12.381], [0.892, 5.282, 6.955], [4.426, 1.811, 6.042], [4.299, 2.592, 7.465], [5.72, 2.302, 5.194], [7.91, 2.034, 23.287], [0.886, 3.233, 19.565], [2.658, 0.89, 23.707], [0.788, 8.497, 19.449], [4.41, 2.041, 23.287], [6.206, 9.252, 19.931], [9.843, 0.703, 18.071], [2.655, 6.144, 23.715], [0.907, 3.294, 21.708], [9.658, 8.584, 23.656], [2.54, 5.63, 16.642], [3.964, 9.615, 17.856], [4.484, 2.858, 19.623], [6.162, 0.89, 23.71], [6.248, 4.536, 20.029], [9.105, 1.895, 16.589], [2.691, 4.394, 20.075], [7.773, 3.075, 19.688], [2.661, 1.924, 19.892], [0.905, 5.819, 21.9], [4.405, 7.294, 23.284], [2.662, 0.621, 18.335], [9.658, 9.952, 22.178], [6.309, 5.488, 18.03], [8.056, 8.481, 19.483], [4.748, 6.823, 18.571], [0.599, 5.866, 16.429], [9.769, 7.18, 19.864], [9.655, 6.142, 23.717], [0.907, 2.037, 23.288], [6.159, 9.955, 22.182], [7.519, 7.01, 18.303], [6.157, 6.146, 23.714], [2.623, 9.81, 20.039], [8.663, 9.498, 17.721], [1.031, 2.037, 17.924], [7.91, 0.569, 21.889], [6.157, 3.332, 23.662], [9.658, 3.329, 23.67], [2.657, 9.958, 22.178], [2.654, 8.585, 23.65], [0.907, 8.545, 21.697], [7.908, 7.291, 23.287], [0.907, 0.572, 21.892], [9.657, 4.701, 22.195], [7.917, 3.292, 21.708], [6.154, 8.586, 23.656], [6.22, 1.883, 19.67], [4.408, 8.546, 21.698], [0.779, 2.408, 14.805], [2.996, 5.684, 18.55], [2.447, 7.362, 19.469], [4.485, 4.267, 18.172], [4.766, 3.305, 16.233], [5.679, 5.184, 16.192], [7.912, 8.541, 21.7], [4.406, 5.818, 21.901], [9.533, 2.001, 19.544], [4.411, 0.572, 21.894], [6.158, 4.706, 22.192], [2.659, 3.332, 23.662], [10.551, 7.55, 17.44], [9.585, 4.475, 20.098], [9.992, 4.342, 16.024], [0.906, 7.293, 23.284], [0.81, 5.142, 18.543], [4.311, 8.588, 19.47], [9.656, 0.885, 23.708], [9.696, 9.813, 20.004], [7.909, 5.818, 21.9], [2.655, 4.705, 22.191], [4.409, 3.294, 21.705], [0.959, 9.972, 17.965], [7.774, 2.804, 16.633], [10.292, 2.832, 15.88], [4.097, 1.907, 17.69], [4.118, 7.672, 15.507], [6.493, 2.485, 15.875], [10.108, 5.753, 19.417], [0.697, 6.86, 14.685], [9.352, 8.642, 15.288], [9.434, 4.44, 13.091], [9.485, 8.498, 16.803], [6.85, 10.244, 15.169], [7.623, 3.841, 17.833], [4.326, 0.714, 10.96]]}, "run_times": ["melt and quench of 2 cells with the learned potential PET-MAD, 64 runs (158 atoms): 2,095 to 4,221 s each on 4 vCPUs (AMD EPYC, Intel Xeon).", "r²SCAN relaxation, 125 runs (158 atoms): 93 to 1,151 s each on 16 vCPUs (AMD EPYC, Intel Xeon).", "HSE06 single point, 4 runs (158 atoms): 336 to 896 s each on 16 vCPUs (AMD EPYC, Intel Xeon)."]}